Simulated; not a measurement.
{"formula": "La2Ni2GeP", "space_group": "P-6m2", "property": "plasma frequency and Fermi velocity", "method": {"name": "r²SCAN", "program": "The DFT code and BoltzTraP2 26.3.1", "known_error": "In our tests on 28 metals, its plasma frequencies missed the measured ones by 13% in the median and were mostly too high, most of all in the magnets Fe and FeSn, at 1.7 and 2.6 times the measured."}, "notes": ["BoltzTraP2 interpolated the bands from 336 irreducible k-points. The sums over the Fermi surface are at 300 K, without spin–orbit coupling. The plasma frequency is Drude's, unscreened. All electrons are taken to have one mean free path λ, which isn't calculated. Correlations that make electrons heavier are left out."], "values": {"plasma_frequency_eV": 2.9, "rms_fermi_velocity_1e5_m_per_s": 3.66, "resistivity_times_mean_free_path_1e-16_ohm_m2": 25.3, "lowest_plasma_frequency_eV": 0.88, "highest_plasma_frequency_eV": 3.5, "resistivity_times_mean_free_path_along_best_axis_1e-16_ohm_m2": 18.1, "resistivity_times_mean_free_path_along_worst_axis_1e-16_ohm_m2": 121}, "structure": {"cell": {"a": 4.081, "c": 8.4}, "sites": [["La", "2g", 0, 0, 0.2435], ["Ni", "1c", "1/3", "2/3", 0], ["Ni", "1f", "2/3", "1/3", 0.5], ["Ge", "1d", "1/3", "2/3", 0.5], ["P", "1e", "2/3", "1/3", 0]], "relaxed_in": "r²SCAN", "starting_structure": "a calculated one from the Open Quantum Materials Database"}, "ground_state": {"method": "r²SCAN", "program": "dft", "energy_above_hull_meV_per_atom": 16, "magnetic_order": "none"}, "notes_on_the_results": {"notes": ["The plasma frequency is 3.50 eV in the ab plane and 0.88 along c, with a root mean square of 2.90. On their own k-mesh, these sums have 0.48 states per eV and atom at the Fermi level.", "The resistivity times λ is 18.1 × 10⁻¹⁶ Ω m² in the ab plane and 121 along c, with a harmonic mean of 25.3."]}, "run_times": {"this_property": ["r²SCAN single point with band energies, 2 runs (6 atoms, 500 k-points): 17 s (bands at 76 k-points) and 25 s (bands at 150 k-points) on 4 vCPUs (AMD EPYC).", "r²SCAN single point with band energies, 3 runs (6 atoms, 500 k-points): from 10 s (bands at 336 k-points) to 13 s (bands at 320 k-points) on 16 vCPUs (AMD EPYC), summing to 36 s.", "BoltzTraP2, band interpolation and Boltzmann transport, 3 runs (6 atoms): from 4 s (6 bands, 76 irreducible k-points) to 7 s (5 bands, 336 irreducible k-points) on 4 vCPUs (AMD EPYC), summing to 15 s.", "Together these used 13 vCPU-minutes."]}}